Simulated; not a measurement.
{"material": "amorphous Zr₀.₆Ge₀.₄O₂ on 3C-SiC", "family": "amorphous insulators on silicon, germanium and other cubic channels", "design": {"channel": "3C-SiC", "host": "Zr", "guest": "Ge", "share": 0.4, "nitrogen": 0}, "what": "one cell of amorphous Zr₀.₆Ge₀.₄O₂", "formula": "Zr21Ge14O70", "method": "Quenched from the melt with the learned potential PET-MAD, which also gave the vibrations, and relaxed with its cell in r²SCAN (our DFT code). The gap with vibrations is from one snapshot, so its difference from the gap at rest is noisy. A gap is at Γ. It passes over one filled level for every 20 anions, and up to as many empty ones that are spread over fewer than ten atoms. The optical permittivity is from r²SCAN in VASP.", "check_against_measurements": {"summary": "This method failed its check, against internal photoemission from one group on 12 channels and photoemission from seven groups on silicon. Between channels, a change in the insulator's conduction edge over the channel's valence edge was 0.68 eV off (root mean square), where 0.5 was allowed and predicting no change gives 0.70. A change of insulator was 0.69 eV off for electrons, against 0.64, and 0.87 for holes, against 0.92. Without silica, both were about twice as far off as predicting no change. Against internal photoemission, the conduction edges of insulators other than silica lay 0.5 eV too low on silicon, on average, and 0.5 eV too high on germanium. Barriers for holes were 0.7 eV too high on average, and Al₂O₃'s and HfO₂'s on silicon 0.9 to 2.3 eV too high. Nine of the alloy channels weren't compared, SiGe among them. The channel's gap, which the barrier for electrons subtracts, is unchecked, as are the density, the permittivity and the bonds.", "properties": {}}, "caveats": ["By our own rule, a cell is partly crystallised if its cations' strongest Bragg peak is over half a perfect crystal's. Glassy ones have 0.15 to 0.4 of it, and some lie between.", "The hybrid's gaps of these glasses can miss those of real films by about 2 eV either way. Silica's is 9.9 eV against a measured 8.9 (Afanas'ev and Stesmans, 2000)."], "quench_ps": 14.7, "partly_crystallised": false, "density_g_cm3": 4.35, "optical_permittivity_zz": 3.505, "gap_ev": {"r2scan": 4.336, "hse06": 5.455, "dielectric_dependent_pbe0": 6.557, "dielectric_dependent_pbe0_with_vibrations": 6.299}, "cations": {"Ge": {"anions_around": 4.071, "median_bond_angstrom": 1.75}, "Zr": {"anions_around": 5.952, "median_bond_angstrom": 2.106}}, "largest_force_left_ev_angstrom": 0.06, "structure_from_learned_potential": {"lattice_angstrom": [[11.566, 0.0, 0.0], [0.0, 11.566, 0.0], [0.0, 0.0, 11.566]], "sites_fractional": [["O", 0.3987, 0.1772, 0.5261], ["Ge", 0.154, 0.1526, 0.2439], ["Zr", 0.3904, 0.0128, 0.5864], ["O", 0.6352, 0.2092, 0.5768], ["Ge", 0.3892, 0.8695, 0.0887], ["O", 0.9872, 0.4615, 0.1453], ["O", 0.6702, 0.4993, 0.1569], ["Ge", 0.8209, 0.5475, 0.3968], ["O", 0.4554, 0.859, 0.6749], ["O", 0.7239, 0.2791, 0.2121], ["Zr", 0.5599, 0.1259, 0.8836], ["O", 0.7882, 0.0708, 0.4323], ["O", 0.7983, 0.4624, 0.9533], ["Zr", 0.4892, 0.2732, 0.6466], ["O", 0.3863, 0.9256, 0.4397], ["O", 0.1709, 0.056, 0.8314], ["O", 0.2011, 0.6684, 0.9655], ["O", 0.2261, 0.9978, 0.6107], ["O", 0.5971, 0.9651, 0.8616], ["Zr", 0.2563, 0.0917, 0.9699], ["O", 0.9867, 0.6038, 0.3838], ["O", 0.9597, 0.6298, 0.7652], ["Zr", 0.5684, 0.6275, 0.0699], ["O", 0.1992, 0.8116, 0.7644], ["O", 0.5418, 0.6791, 0.2427], ["O", 0.4305, 0.4698, 0.3287], ["O", 0.9064, 0.8602, 0.3915], ["Zr", 0.0829, 0.5719, 0.0374], ["O", 0.6012, 0.0761, 0.2157], ["O", 0.8727, 0.4269, 0.3217], ["O", 0.1751, 0.5445, 0.1927], ["Zr", 0.6638, 0.4105, 0.8315], ["Zr", 0.2734, 0.6672, 0.8154], ["Zr", 0.5838, 0.4006, 0.2865], ["O", 0.4348, 0.6955, 0.8584], ["O", 0.3109, 0.4802, 0.8533], ["O", 0.7324, 0.5508, 0.755], ["O", 0.1812, 0.2518, 0.4872], ["Zr", 0.4217, 0.3994, 0.9819], ["O", 0.313, 0.9244, 0.9729], ["Zr", 0.2714, 0.8886, 0.3219], ["O", 0.5017, 0.2571, 0.34], ["O", 0.0796, 0.4461, 0.9147], ["O", 0.5185, 0.8065, 0.0419], ["O", 0.3863, 0.396, 0.5619], ["O", 0.7805, 0.6638, 0.3057], ["Zr", 0.4551, 0.1582, 0.1946], ["Ge", 0.7046, 0.0804, 0.5562], ["O", 0.1642, 0.0272, 0.3242], ["O", 0.1794, 0.305, 0.7237], ["Zr", 0.837, 0.622, 0.8869], ["Ge", 0.1497, 0.9456, 0.7284], ["O", 0.5623, 0.4966, 0.9413], ["O", 0.3233, 0.6871, 0.4056], ["Zr", 0.3312, 0.3099, 0.4158], ["Zr", 0.0632, 0.4442, 0.3067], ["O", 0.0017, 0.9497, 0.6961], ["Ge", 0.828, 0.1825, 0.939], ["O", 0.3218, 0.7716, 0.185], ["O", 0.0515, 0.7498, 0.5446], ["Zr", 0.3283, 0.5989, 0.2561], ["Zr", 0.5665, 0.7998, 0.8475], ["O", 0.2053, 0.5901, 0.6541], ["O", 0.0288, 0.4259, 0.559], ["O", 0.4651, 0.1145, 0.7348], ["Zr", 0.0144, 0.5963, 0.6116], ["Ge", 0.8097, 0.957, 0.3341], ["O", 0.0709, 0.2745, 0.2746], ["O", 0.5977, 0.9715, 0.543], ["Ge", 0.9301, 0.0801, 0.7116], ["O", 0.6675, 0.4909, 0.4237], ["O", 0.9782, 0.1969, 0.6299], ["Zr", 0.8268, 0.4062, 0.1283], ["Ge", 0.7317, 0.1319, 0.1718], ["O", 0.8475, 0.0427, 0.2138], ["Ge", 0.5751, 0.8268, 0.5886], ["Ge", 0.0917, 0.2938, 0.5984], ["Ge", 0.0174, 0.7577, 0.3988], ["O", 0.6022, 0.4126, 0.6633], ["O", 0.6157, 0.731, 0.4757], ["O", 0.6859, 0.7034, 0.9422], ["O", 0.4762, 0.6118, 0.6045], ["Ge", 0.6509, 0.7384, 0.3262], ["O", 0.7183, 0.1063, 0.0187], ["O", 0.2955, 0.2162, 0.2604], ["Zr", 0.3284, 0.5658, 0.5326], ["O", 0.6581, 0.7532, 0.6932], ["O", 0.4384, 0.1259, 0.0075], ["O", 0.7192, 0.2389, 0.8464], ["O", 0.9315, 0.11, 0.8614], ["Ge", 0.1968, 0.377, 0.8537], ["O", 0.7862, 0.0483, 0.679], ["O", 0.8868, 0.2626, 0.0479], ["O", 0.9403, 0.6606, 0.0169], ["O", 0.2725, 0.282, 0.9497], ["O", 0.4126, 0.5479, 0.0932], ["O", 0.1488, 0.112, 0.098], ["O", 0.2253, 0.4681, 0.3958], ["Zr", 0.6469, 0.5705, 0.5993], ["O", 0.3746, 0.9856, 0.1931], ["O", 0.5051, 0.3076, 0.8406], ["O", 0.8312, 0.5848, 0.5453], ["O", 0.4927, 0.3193, 0.121], ["O", 0.1268, 0.7895, 0.3067], ["O", 0.6828, 0.8819, 0.2974]]}, "structure_after_r2scan": {"lattice_angstrom": [[11.574, 0.176, -0.163], [0.176, 11.667, -0.288], [-0.163, -0.288, 11.468]], "sites_fractional": [["O", 0.3883, 0.1657, 0.5349], ["Ge", 0.1492, 0.1632, 0.2192], ["Zr", 0.3957, 0.0013, 0.5849], ["O", 0.6289, 0.2031, 0.5695], ["Ge", 0.3841, 0.8746, 0.0903], ["O", 0.9818, 0.4834, 0.1558], ["O", 0.6661, 0.4939, 0.1634], ["Ge", 0.8122, 0.5443, 0.402], ["O", 0.4626, 0.8561, 0.6754], ["O", 0.7271, 0.2777, 0.2114], ["Zr", 0.5695, 0.1198, 0.8848], ["O", 0.7888, 0.067, 0.4382], ["O", 0.8, 0.468, 0.9632], ["Zr", 0.4906, 0.2685, 0.6497], ["O", 0.4023, 0.9353, 0.4254], ["O", 0.2036, 0.0544, 0.7887], ["O", 0.1973, 0.6712, 0.974], ["O", 0.2322, 0.9515, 0.5707], ["O", 0.5942, 0.956, 0.8724], ["Zr", 0.2626, 0.0915, 0.9471], ["O", 0.9978, 0.611, 0.3948], ["O", 0.9653, 0.6204, 0.7701], ["Zr", 0.5749, 0.6224, 0.0737], ["O", 0.1842, 0.8126, 0.7652], ["O", 0.5378, 0.6888, 0.2444], ["O", 0.4355, 0.4914, 0.3309], ["O", 0.9008, 0.8531, 0.3936], ["Zr", 0.0848, 0.5817, 0.0535], ["O", 0.603, 0.0792, 0.2021], ["O", 0.877, 0.4283, 0.3266], ["O", 0.1832, 0.552, 0.2083], ["Zr", 0.6704, 0.4065, 0.835], ["Zr", 0.2583, 0.6679, 0.8175], ["Zr", 0.572, 0.3975, 0.2868], ["O", 0.4213, 0.6966, 0.8439], ["O", 0.3038, 0.4803, 0.8559], ["O", 0.7425, 0.536, 0.7566], ["O", 0.1641, 0.2305, 0.4945], ["Zr", 0.4227, 0.4006, 0.9771], ["O", 0.3108, 0.925, 0.9689], ["Zr", 0.2623, 0.9099, 0.3261], ["O", 0.4913, 0.2598, 0.3403], ["O", 0.0802, 0.4483, 0.9342], ["O", 0.5085, 0.799, 0.0426], ["O", 0.3885, 0.3843, 0.5595], ["O", 0.7754, 0.6572, 0.3094], ["Zr", 0.4523, 0.1602, 0.1895], ["Ge", 0.705, 0.0761, 0.5604], ["O", 0.1547, 0.0428, 0.3024], ["O", 0.1593, 0.3175, 0.7223], ["Zr", 0.8394, 0.6201, 0.8916], ["Ge", 0.1538, 0.9371, 0.6967], ["O", 0.5612, 0.4953, 0.9386], ["O", 0.3153, 0.6793, 0.4125], ["Zr", 0.3098, 0.286, 0.4279], ["Zr", 0.0663, 0.4529, 0.3153], ["O", 0.0089, 0.9716, 0.6637], ["Ge", 0.8411, 0.1822, 0.9425], ["O", 0.3149, 0.7881, 0.1896], ["O", 0.0435, 0.7583, 0.5637], ["Zr", 0.3405, 0.618, 0.2516], ["Zr", 0.5566, 0.7933, 0.8551], ["O", 0.2055, 0.5866, 0.6492], ["O", 0.0243, 0.429, 0.5387], ["O", 0.4802, 0.1076, 0.7318], ["Zr", 0.0162, 0.5991, 0.6119], ["Ge", 0.809, 0.9535, 0.3346], ["O", 0.0681, 0.2847, 0.2618], ["O", 0.6068, 0.9626, 0.5538], ["Ge", 0.9327, 0.0944, 0.7068], ["O", 0.6688, 0.4838, 0.4274], ["O", 0.9542, 0.2193, 0.6333], ["Zr", 0.83, 0.408, 0.1372], ["Ge", 0.7357, 0.1305, 0.1718], ["O", 0.8472, 0.0353, 0.2178], ["Ge", 0.5891, 0.8224, 0.6003], ["Ge", 0.0732, 0.2989, 0.5936], ["Ge", 0.0219, 0.7627, 0.4137], ["O", 0.6011, 0.4063, 0.6678], ["O", 0.6191, 0.7275, 0.4809], ["O", 0.6807, 0.6957, 0.9466], ["O", 0.4811, 0.6005, 0.6], ["Ge", 0.6501, 0.742, 0.3324], ["O", 0.7364, 0.1033, 0.0155], ["O", 0.2903, 0.2185, 0.2535], ["Zr", 0.3315, 0.5549, 0.5265], ["O", 0.6624, 0.7418, 0.706], ["O", 0.439, 0.1249, 0.9982], ["O", 0.7278, 0.2378, 0.8523], ["O", 0.9488, 0.1161, 0.8598], ["Ge", 0.1906, 0.3807, 0.8576], ["O", 0.7877, 0.0562, 0.6877], ["O", 0.8982, 0.2677, 0.0526], ["O", 0.9419, 0.6711, 0.0206], ["O", 0.2764, 0.2819, 0.9393], ["O", 0.4168, 0.5523, 0.089], ["O", 0.1497, 0.1202, 0.0713], ["O", 0.2236, 0.4436, 0.4101], ["Zr", 0.6485, 0.5596, 0.6038], ["O", 0.3731, 0.9965, 0.1909], ["O", 0.5112, 0.3027, 0.8423], ["O", 0.8314, 0.5876, 0.5496], ["O", 0.4875, 0.3212, 0.1214], ["O", 0.1283, 0.8051, 0.3277], ["O", 0.6803, 0.8813, 0.2998]]}, "run_times": ["r²SCAN and HSE06 on the channel's crystal in our DFT code (8 atoms): 9 s on 16 vCPUs (AMD EPYC).", "melt, quench and vibrations of the glass with PET-MAD, 6 runs (105 atoms): 1,960 to 2,184 s each on 4 vCPUs (AMD EPYC).", "r²SCAN relaxation of the glass in our DFT code, 6 runs (105 atoms): 187 to 581 s each on 16 vCPUs (AMD EPYC, Intel Xeon).", "levels of the glass in our DFT code, once with HSE06 and twice with dielectric-dependent PBE0, 6 runs (105 atoms): 316 to 490 s each on 16 vCPUs (AMD EPYC).", "melt and quench of the insulator on the channel with PET-MAD, 10 runs (234 atoms): 622 to 1,656 s each on 16 vCPUs (AMD EPYC, Intel Xeon).", "r²SCAN relaxation of the stack in our DFT code, 10 runs (234 atoms): 103 to 192 s each on 16 vCPUs (AMD EPYC)."]}